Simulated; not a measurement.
{"formula": "KHg2CoO4", "space_group": "I222", "property": "relaxed structure and formation energy", "method": {"name": "r²SCAN+U (U = 2.3 eV on Co)", "program": "dft", "known_error": "On oxides and halides with a U in our tests, it missed measured formation enthalpies by 0.03 eV per atom and volumes by 1% on average. Its competing phases and elements may have used any of our builds. Put on one zero, their energies agreed within 0.13 meV per atom in nine of ten, but about one magnetic run in fifty ended in another state."}, "notes": ["A learned potential took the relaxation's first steps, and DFT finished it. No distortion of lower symmetry was looked for, except any that an order of spins or orbitals brings, so the crystal may be unstable against one.", "The values with spin–orbit coupling rest on a further run, with no atom moved and the spins started along c. All the others leave it out.", "The hull is built from a list of measured and predicted phases of these elements, in the same method. Most of those were relaxed by a learned potential and then loosely by DFT, which in a few left the potential's cell as it was.", "The energies of the metals with a U, and of O₂, F₂ and Cl₂, each have a shift that is fitted to measured formation enthalpies.", "The formation energy is relative to bcc K, solid Hg, Co's fitted energy and O₂'s fitted energy.", "Our list of phases has no other structure of this formula, so none was compared.", "In our tests on oxides, the gap in r²SCAN with a U missed measured ones by 0.5 eV on average, and was about as often too wide as too narrow.", "r²SCAN+U can choose the wrong magnetic order, or give one to a crystal that really has none."], "caution": "Some of these results are doubtful; see the notes after them.", "structure": {"cell": {"a": 5.7, "b": 6.226, "c": 7.309}, "sites": [["K", "2a", 0, 0, 0], ["Hg", "4j", 0, 0.5, 0.2005], ["Co", "2c", 0, 0, 0.5], ["O", "8k", 0.1893, 0.1603, 0.3409]], "relaxed_in": "r²SCAN+U (U = 2.3 eV on Co)", "before_relaxation": {"source": "a calculated one from the Alexandria database", "space_group": "I222", "cell": {"a": 5.756, "b": 6.307, "c": 7.538}, "sites": [["K", "2a", 0, 0, 0], ["Hg", "4j", 0, 0.5, 0.1996], ["Co", "2c", 0, 0, 0.5], ["O", "8k", 0.1868, 0.1623, 0.3464]]}}, "values": {"formation_energy_eV_per_atom": -0.894, "energy_above_hull_meV_per_atom": 75, "band_gap_eV": 1.43, "gap_is_direct": false, "least_direct_gap_eV": 1.47, "density_g_per_cm3": 7.21, "volume_Å3_per_atom": 16.21, "magnetic_order": "ferromagnetic", "kind_of_order_is_decided_in_this_method": true, "net_moment_μB_per_formula_unit": 4.0, "formation_energy_with_spin_orbit_eV_per_atom": -0.899, "band_gap_with_spin_orbit_eV": 1.43, "dimensions_of_bonding": 3, "is_polar": false, "nearest_neighbours_Å": {"Co–O": 1.87, "Hg–O": 2.06, "K–O": 2.89}, "neighbours": {"K": "8 O (4 at 2.89 and 4 at 2.99 Å)", "Hg": "4 O (2 at 2.06 and 2 at 2.59 Å, the nearest two 163° apart) and 1 Hg at 2.93 Å [HgO₄, with angles of 91, 96, 133 and 163°]", "Co": "4 O at 1.87 Å [CoO₄ tetrahedron, angles 103 to 116°]", "O": "1 Co at 1.87 Å, 2 Hg at 2.06 and 2.59 Å and 2 K at 2.89 and 2.99 Å"}, "shortest_distances_of_other_pairs_Å": {"Hg–Co": 3.2, "K–Hg": 3.44, "K–Co": 3.65}, "lowest_mixture_of_other_formulas": [{"formula": "HgO", "space_group": "Pnma", "share_of_atoms": 0.409, "formation_energy_eV_per_atom": -0.477, "structure_is_from": "the Materials Project"}, {"formula": "K2HgO2", "space_group": "I4/mmm", "share_of_atoms": 0.227, "formation_energy_eV_per_atom": -1.256, "structure_is_from": "the Materials Project"}, {"formula": "K3Co5O10", "space_group": "P1", "share_of_atoms": 0.204, "formation_energy_eV_per_atom": -1.373, "structure_is_from": "our own calculations"}, {"formula": "Co3O4", "space_group": "Fd-3m", "share_of_atoms": 0.159, "formation_energy_eV_per_atom": -1.309, "structure_is_from": "the Materials Project"}], "energy_above_that_mixture_meV_per_atom": 75}, "notes_on_the_results": {"notes": ["Through its 4 O, Hg shares corners with 4 Hg (Hg–O–Hg 134°) and 4 Co. Through its 4 O, Co shares corners with 8 Hg. That count leaves out K.", "Occupations of the d shells' natural orbitals, out of 1 for each spin, with U = 2.3 eV on Co: Co, majority 1.00, 0.99 × 4 and minority 0.98, 0.35, 0.24, 0.23, 0.19.", "The electrons with a U may settle in several states, and this is the lowest that a search found in this cell.", "The band gap runs from the top of the valence bands at a point near k = (0.36, 0, 0) in the minority spin to the bottom of the conduction bands at Γ in the other. The least direct gap within one spin lies at a point near k = (0.33, 0, 0). Here k is in the reciprocal axes of the conventional cell."]}, "run_times": {"relaxation_and_ground_state": ["The learned potential PET-OMat, first guess at the structure, which DFT may not use (8 atoms): 9 s on 4 vCPUs (AMD EPYC).", "r²SCAN+U single point, 15 runs (spin-polarised): from 6 s (8 atoms, 72 k-points, light settings) to 59 s (8 atoms, 384 k-points) on 4 vCPUs, summing to 5.8 min.", "r²SCAN+U single point, 3 runs (spin-polarised): from 18 s (32 atoms, 16 k-points, light settings) to 63 s (16 atoms, 192 k-points) on 16 vCPUs, summing to 2.0 min.", "r²SCAN+U search for the lowest filling of the orbitals, 2 runs (8 atoms, 3×3×3 k-mesh, spin-polarised, light settings): 11 to 17 s each on 4 vCPUs.", "r²SCAN+U relaxation (8 atoms, 4×4×4 k-mesh, spin-polarised, 6 steps): 31 s on 4 vCPUs (Intel Xeon).", "r²SCAN+U single point (8 atoms, 4×4×4 k-mesh, light settings): 12 s on 4 vCPUs (Intel Xeon).", "r²SCAN+U single point with band energies (8 atoms, 384 k-points, bands at 96 k-points, spin-polarised): 20 s on 16 vCPUs (Intel Xeon).", "r²SCAN+U single point with band energies, 2 runs (8 atoms, spin-polarised): 18 s (48 k-points, bands at 16 k-points) and 51 s (384 k-points, bands at 18 k-points) on 4 vCPUs (Intel Xeon).", "r²SCAN+U+SOC single point with band energies (8 atoms, 48 k-points, bands at 16 k-points): 35 s on 4 vCPUs (Intel Xeon).", "Together these used 73 vCPU-minutes."]}}